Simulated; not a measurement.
{"formula": "CaCo6Ga6", "space_group": "Immm", "property": "plasma frequency and Fermi velocity", "method": {"name": "r²SCAN", "program": "The DFT code and BoltzTraP2 26.3.1", "known_error": "In our tests on 28 metals, its plasma frequencies missed the measured ones by 13% in the median and were mostly too high, most of all in the magnets Fe and FeSn, at 1.7 and 2.6 times the measured."}, "notes": ["BoltzTraP2 interpolated the bands from 4508 irreducible k-points. The sums over the Fermi surface are at 300 K, without spin–orbit coupling. The plasma frequency is Drude's, unscreened. All electrons are taken to have one mean free path λ, which isn't calculated. Correlations that make electrons heavier are left out.", "These are the figures of the magnetic order that is given, and can change much with that order.", "The remaining notes are on the crystal's structure and ground state.", "r²SCAN puts the magnetic metals Cr, Fe and Co too low in energy beside many of their compounds, so one that has been made can seem unstable, most of all where that element is among its competing phases.", "r²SCAN can give a metal moments that are too large, or that the real one lacks, and can choose the wrong order."], "caution": "The crystal's structure or ground state is in some doubt; see the notes after the results.", "structure": {"cell": {"a": 4.961, "b": 8.473, "c": 8.56}, "sites": [["Ca", "2a", 0, 0, 0], ["Co", "4h", 0, 0.2587, 0.5], ["Co", "8k", 0.25, 0.25, 0.25], ["Ga", "4g", 0, 0.3439, 0], ["Ga", "4i", 0, 0, 0.3466], ["Ga", "4j", 0.5, 0, 0.1933]], "relaxed_in": "r²SCAN", "starting_structure": "a calculated one from the Alexandria database"}, "values": {"plasma_frequency_eV": 3.88, "rms_fermi_velocity_1e5_m_per_s": 4.4, "resistivity_times_mean_free_path_1e-16_ohm_m2": 16.2, "lowest_plasma_frequency_eV": 3.18, "highest_plasma_frequency_eV": 4.65, "resistivity_times_mean_free_path_along_best_axis_1e-16_ohm_m2": 11.6, "resistivity_times_mean_free_path_along_worst_axis_1e-16_ohm_m2": 21.8, "spin_polarisation_of_current_percent": 19}, "ground_state": {"method": "r²SCAN", "program": "dft", "energy_above_hull_meV_per_atom": 12, "magnetic_order": "ferromagnetic", "kind_of_order_is_decided_in_this_method": false}, "notes_on_the_results": {"notes": ["The plasma frequency is 4.65 eV along b, 3.66 along a and 3.18 along c, with a root mean square of 3.88.", "The resistivity times λ is 11.6 × 10⁻¹⁶ Ω m² along b, 19.0 along a and 21.8 along c, with a harmonic mean of 16.2.", "The mean plasma frequency is 2.99 eV for the majority spin and 2.48 eV for the minority spin, which add in squares. In these sums the two spins have 0.13 and 0.28 states per eV and atom, with root-mean-square velocities of 6.00 and 3.40 × 10⁵ m/s. With one relaxation time, the current's spin polarisation is 19%, in favour of the majority spin.", "The remaining notes are on the crystal's structure and ground state.", "The magnetic order is undecided, since the lowest states are too close to rank with confidence."]}, "run_times": {"this_property": ["r²SCAN single point with band energies, 19 runs (13 atoms, 500 k-points, spin-polarised): from 34 s (bands at 463 k-points) to 1.7 min (bands at 501 k-points) on 16 vCPUs, summing to 22 min.", "BoltzTraP2, band interpolation and Boltzmann transport, 4 runs (13 atoms): from 7 s (13 bands, 72 irreducible k-points) to 17 s (14 bands, 1,408 irreducible k-points) on 4 vCPUs (AMD EPYC), summing to 41 s.", "BoltzTraP2, band interpolation and Boltzmann transport (13 atoms, 14 bands, 4,508 irreducible k-points): 68 s on 32 vCPUs (AMD EPYC).", "Together these used 6.5 vCPU-hours."]}}